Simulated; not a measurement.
{"formula": "Cu2Al6O5(BO3)4", "space_group": "Cm", "property": "band gap", "method": {"name": "HSE06, without phonons or spin–orbit coupling", "program": "dft", "known_error": "In our tests on nine magnetic oxides of copper, HSE06's gap was always wider than the measured one, by 1.4 eV on average."}, "notes": ["Whether the gap is direct is judged in the zone of the magnetic cell, which is twice as large as the crystal's primitive cell and folds its bands.", "Excitations within a partly filled d shell can absorb light far below this gap.", "The remaining notes are on the crystal's structure and ground state.", "r²SCAN can choose the wrong magnetic order, or give one to a crystal that really has none."], "values": {"band_gap_eV": 4.13, "gap_type": "indirect, but nearly direct", "least_direct_gap_eV": 4.14, "sizes_of_the_largest_moments_within_atomic_spheres_μB": {"Cu": 0.76, "O": 0.13}}, "structure": {"cell": {"a": 14.781, "b": 5.673, "c": 10.575, "beta": 134.33}, "sites": [["Cu", "2a", 0, 0, 0], ["Cu", "2a", 0.1571, 0, 0.9463], ["Al", "2a", 0.2129, 0, 0.3724], ["Al", "2a", 0.3706, 0, 0.319], ["Al", "4b", 0.4324, 0.251, 0.154], ["Al", "4b", 0.4403, 0.2484, 0.6641], ["B", "2a", 0.4194, 0, 0.8993], ["B", "2a", 0.6816, 0, 0.891], ["B", "2a", 0.6877, 0, 0.4194], ["B", "2a", 0.945, 0, 0.4176], ["O", "2a", 0.0433, 0, 0.2304], ["O", "2a", 0.2053, 0, 0.1961], ["O", "2a", 0.3346, 0, 0.1083], ["O", "2a", 0.3974, 0, 0.5162], ["O", "2a", 0.4261, 0, 0.775], ["O", "2a", 0.5592, 0, 0.2873], ["O", "2a", 0.8113, 0, 0.0342], ["O", "2a", 0.9412, 0, 0.5422], ["O", "2a", 0.9737, 0, 0.8003], ["O", "4b", 0.1148, 0.2952, 0.819], ["O", "4b", 0.2535, 0.2875, 0.4846], ["O", "4b", 0.417, 0.2046, 0.9647], ["O", "4b", 0.4442, 0.2883, 0.3512]], "relaxed_in": "r²SCAN", "starting_structure": "a calculated one from the Materials Project"}, "ground_state": {"method": "r²SCAN", "program": "dft", "energy_above_hull_meV_per_atom": 15, "band_gap_eV": 1.5, "magnetic_order": "antiferromagnetic"}, "run_times": {"this_property": ["HSE06 single point with band energies (58 atoms, 12 k-points, bands at 5 k-points, spin-polarised): 2.2 min on 32 vCPUs (AMD EPYC)."]}}